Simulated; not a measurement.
{"formula": "MgGa2O4", "space_group": "Imma", "property": "point defect", "of": {"defect": "Mg on Ga's site", "site": ["Ga", "4a", 0, 0, 0]}, "method": {"name": "r²SCAN supercell at one k-point, searched from several starting structures in PBEsol, relaxed in VASP, given its energies by single points in our DFT code, corrected for its size, and set against HSE06's band edges", "program": "VASP 6.6.1 for the supercells' structures, with our DFT code for their energies, our DFT code for the band edges and the permittivity, and pydefect 0.10.1 for the correction", "known_error": "This sort of defect wasn't checked systematically, but donors' levels deeper than 0.1 eV were 0.4 eV from measured ones on average, and anion vacancies' 0.6 eV, and localised holes were up to 0.8 eV too deep; formation energies were 0.5 eV off for Schottky and Frenkel pairs, nearly all in halides, and a like calculation of neutral oxygen vacancies was 0.8 eV off. All those tests but the oxygen vacancies' had VASP's energies for the supercells, and not our DFT code's. The cells weren't relaxed again in our DFT code, which would usually change the energies only slightly. A capture's relaxation and emission peak are more sensitive to that."}, "notes": ["Charges from +1 to −1 were calculated, in a supercell of 84 atoms whose images lie 10.1 Å apart. There, at one mean-value k-point, away from Γ, VASP relaxed nine defect structures with PBEsol, and then, with r²SCAN, the best at each charge that the defect held. A relaxation stops, often at its first step in the second functional, once it is predicted to gain under 4 meV more in the first or 8 meV in the second, and that gain is counted. One that runs out of steps may have up to 50 meV left. The size correction (after Kumagai and Oba) uses a static permittivity of 9.1 to 10.5 by axis. Of two sites it is on the one that is lowest at a charge of −1, by 0.19 eV in PBEsol. Its other charges were started only there, and on another site its levels may differ.", "The remaining notes are on the crystal's structure and ground state.", "The gap in r²SCAN is typically 20 to 30% too narrow, by our tests."], "caution": "Some of these results are doubtful; see the notes after them.", "structure": {"cell": {"a": 5.814, "b": 5.898, "c": 8.241}, "sites": [["Mg", "4c", 0.25, 0.25, 0.25], ["Ga", "4a", 0, 0, 0], ["Ga", "4e", 0, 0.25, 0.6347], ["O", "8h", 0, 0.009, 0.2375], ["O", "8i", 0.2359, 0.25, 0.0003]], "relaxed_in": "r²SCAN", "starting_structure": "a calculated one from the Materials Project"}, "values": {"host_band_gap_eV": 4.55, "stable_charges": [0, -1], "further_charges_may_be_stable": true, "transition_levels": [{"charges": "0/-1", "above_valence_band_eV": 1.38, "below_conduction_band_eV": 3.17, "kind": "hole localised at the defect"}], "formation_energy_with_fermi_level_at_valence_band_top_eV": {"0": 1.5, "-1": 2.87}, "formation_energy_with_fermi_level_in_mid_gap_eV": 0.6, "growth_for_these_energies": {"favours_the_defect": "most", "chemical_potentials_from_elements_at_0_K_eV": {"Mg": -4.85, "Ga": -3.73}, "in_equilibrium_with": ["O₂ gas at 1000 K and 1 bar", "solid MgO from the Materials Project"]}, "opposite_growth": {"chemical_potentials_from_elements_at_0_K_eV": {"Mg": -2.91, "Ga": -0.18}, "in_equilibrium_with": ["solid Ga₂O₃ from the Materials Project", "solid GaO from our own calculations"], "adds_to_formation_energy_eV": 1.62}, "unpaired_electrons": {"0": 1, "-1": 0}, "capture_of_a_carrier": {"charge_before": 0, "captures": "electron", "zero_phonon_line_eV": 3.17, "relaxation_energy_eV": 1.2, "mean_phonon_energy_meV": 59, "huang_rhys_factor": 20.3, "classical_barrier_to_nonradiative_capture_eV": 0.81, "emission_peak_if_radiative_eV": 1.97, "emission_width_at_300_K_eV": 0.69}}, "ground_state": {"method": "r²SCAN", "program": "our DFT code", "energy_above_hull_meV_per_atom": 6, "magnetic_order": "none"}, "notes_on_the_results": {"notes": ["Aligned by the mean electrostatic potential, HSE06's valence-band top lies 0.83 eV below r²SCAN's, and its conduction-band bottom 0.28 eV above r²SCAN's, whose gap is 3.44 eV with the supercell's settings. Unless it is said below, a deep level stays put while those edges move, so its depth changes by that edge's shift.", "The formation energies and levels are from single points in our DFT code with r²SCAN, at the same k-point, on the structures that VASP relaxed: the perfect cell's and the defect's at charges of +1, 0 and −1, and also as the trapped hole distorts it. The elements' energies are our DFT code's too, as the chemical potentials are. The structures, the spins, the orbitals that decide which states count and the relaxation that follows a capture are VASP's. So are r²SCAN's own gap and band edges above, and the energy by which the perfect crystal traps a carrier, which therefore compares only roughly with the energies here.", "At the level (0/−1) the hole is localised on a single O (one with 1 Ga and 3 Mg neighbours). Its energy is taken from the orbital that it empties, in the distorted cell with that orbital filled, since r²SCAN would spread it out, and moves with the valence-band top from r²SCAN to HSE06. It isn't known whether the defect can turn positive, since no starting structure put a second hole into the first one's distortion.", "At a charge of −1, it has 6 O at 2.03 to 2.07 Å, where Ga had 6 O at 1.96 to 2.01 Å. At a charge of 0 the defect has the localised hole. 73% of its orbital is on one O, with 13% in all on two more O nearby. The first O's bond to Ga, of 1.82 Å, lengthens by 0.09 Å, and its 3 bonds to Mg, of 2.01 Å, lengthen by between 0.09 and 0.20 Å.", "At a charge of 0 the defect can capture an electron from the conduction-band bottom, which frees 3.17 eV. The atoms then move, by 2.0 amu^½ Å in mass-weighted distance, and give 1.20 eV to phonons, so the emission peaks at 1.97 eV. Of that relaxation, 0.36 eV is the correction for the cell's size, mostly for the ions' polarisation beyond it. The motion and its forces are only those within the cell. By the forces that set off that motion, the phonons' mean energy is 59 meV, and so the Huang–Rhys factor is 20. That makes the band 0.63 eV wide at half its height in the cold, and 0.69 eV at 300 K. The two states' parabolas cross 0.81 eV up, which is the classical barrier to capture without light. Any error in HSE06's gap passes into these energies. Stiff modes rule the phonons' mean energy, so the Huang–Rhys factor is a lower bound. In our tests in GaN, this method's emission peaks were 0.15 to 0.9 eV too low.", "By this method a hole also traps itself in the perfect crystal, by 0.63 eV, so no more than the rest of its depth binds it to the defect.", "O₂ is taken as no richer than at 1000 K and 1 bar, and all else is at 0 K. With the Fermi level less than 1.68 eV below the conduction-band bottom its energy is below zero, so it would form until it had pushed the Fermi level back.", "Only the nearest neighbours are listed, so longer bonds may be left out. HSE06 often makes so wide a gap too narrow, by a few tenths of an eV or, in the widest, by over 2 eV, so levels may lie further from one edge or both than is given, and one just inside the true gap may be missed. The edges' error also passes into the formation energies of charged states, and of those with a shallow or localised carrier.", "The remaining notes are on the crystal's structure and ground state.", "The crystal lies 6 meV per atom above another structure of this formula, one from OQMD in space group P4_122."]}, "run_times": {"this_property": ["Our DFT code, r²SCAN single point, 6 runs: from 5 s (14 atoms, 4×4×4 k-mesh) to 58 s (84 atoms, 1 k-point, spin-polarised) on 4 vCPUs (Intel Xeon), summing to 3.6 min.", "Our DFT code, HSE06 single point with band energies (14 atoms, 48 k-points, bands at 1 k-point): 23 s on 16 vCPUs (AMD EPYC).", "Our DFT code, r²SCAN single point with band energies (14 atoms, 5×5×5 k-mesh, bands at 4 k-points): 8 s on 4 vCPUs (AMD EPYC).", "Our DFT code, r²SCAN DFPT Γ-point phonons, permittivity and Born charges with their ground state (14 atoms, 4×4×4 k-mesh, further k-points of its own for the field's response): 25 s on 16 vCPUs (AMD EPYC).", "pydefect, finite-size charge corrections, 15 runs: 2 to 4 s each on 4 vCPUs, summing to 37 s.", "Our DFT code, r²SCAN single point with band energies (14 atoms, 5×5×5 k-mesh, bands at 16 k-points): 19 s on 4 vCPUs (Intel Xeon).", "Its runs, timed or not, include those on the perfect crystal, and any on an element, but not those behind its hull of competing phases."]}}